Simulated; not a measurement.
{"formula": "C11H7ClO3", "space_group": "P-1", "property": "electric field gradients and quadrupole couplings", "method": {"name": "r²SCAN+rVV10", "program": "dft", "known_error": "In our tests on 74 crystals, 83 quadrupole couplings of various elements lay typically 10% from the measured ones, and within 25% four times in five, though small ones can be far off."}, "notes": ["The gradients are for atoms at rest. Vzz is the tensor's principal value of largest size. A coupling is the size of eQVzz/h, for the isotope's tabulated quadrupole moment Q (Stone, IAEA, INDC(NDS)-0833, 2021). A site's number counts its element's sites in the structure's order.", "Our tests had no ²H. Where water or a CH₃, NH₃ or NH₄ group turns, a measured coupling is an average, and can be far smaller.", "The remaining notes are on the crystal's structure and ground state.", "In a crystal of molecules, the gap in r²SCAN+rVV10 was typically 35 to 45% narrower than by G₀W₀ in our tests."], "caution": "Some of these results are doubtful; see the notes after them.", "structure": {"cell": {"a": 3.739, "b": 5.994, "c": 19.828, "alpha": 82.17, "beta": 87.91, "gamma": 86.17}, "sites": [["C", "2i", 0.0158, 0.4434, 0.4007], ["C", "2i", 0.0672, 0.6028, 0.2772], ["C", "2i", 0.1176, 0.6236, 0.345], ["C", "2i", 0.1622, 0.7737, 0.2265], ["C", "2i", 0.1697, 0.9052, 0.1105], ["C", "2i", 0.2645, 0.8218, 0.3595], ["C", "2i", 0.3159, 0.9668, 0.241], ["C", "2i", 0.3264, 0.0984, 0.1187], ["C", "2i", 0.365, 0.9892, 0.3091], ["C", "2i", 0.3943, 0.2645, 0.059], ["C", "2i", 0.4264, 0.1396, 0.1858], ["H", "2i", 0.054, 0.5424, 0.7373], ["H", "2i", 0.1058, 0.6926, 0.6197], ["H", "2i", 0.0924, 0.8659, 0.0615], ["H", "2i", 0.171, 0.4882, 0.5626], ["H", "2i", 0.249, 0.3706, 0.4295], ["H", "2i", 0.4836, 0.1389, 0.3207], ["H", "2i", 0.4561, 0.5913, 0.9312], ["O", "2i", 0.0935, 0.7445, 0.1608], ["O", "2i", 0.2939, 0.2502, 0.0019], ["O", "2i", 0.408, 0.6981, 0.8037], ["Cl", "2i", 0.3227, 0.8579, 0.4438]], "relaxed_in": "r²SCAN+rVV10", "starting_structure": "a measured one from the Crystallography Open Database"}, "values": {"sites": {"C1": {"Vzz_1e21_V_per_m2": 0.93, "asymmetry": 0.27}, "C2": {"Vzz_1e21_V_per_m2": 2.58, "asymmetry": 0.27}, "C3": {"Vzz_1e21_V_per_m2": 2.83, "asymmetry": 0.24}, "C4": {"Vzz_1e21_V_per_m2": -3.81, "asymmetry": 0.52}, "C5": {"Vzz_1e21_V_per_m2": -5.06, "asymmetry": 0.35}, "C6": {"Vzz_1e21_V_per_m2": -3.29, "asymmetry": 0.89}, "C7": {"Vzz_1e21_V_per_m2": 1.98, "asymmetry": 0.1}, "C8": {"Vzz_1e21_V_per_m2": 1.34, "asymmetry": 0.08}, "C9": {"Vzz_1e21_V_per_m2": 2.6, "asymmetry": 0.13}, "C10": {"Vzz_1e21_V_per_m2": 5.27, "asymmetry": 0.33}, "C11": {"Vzz_1e21_V_per_m2": 4.06, "asymmetry": 0.18}, "H1": {"Vzz_1e21_V_per_m2": 2.71, "asymmetry": 0.08, "isotope": "2H", "quadrupole_coupling_size_MHz": 0.187, "highest_NQR_line_MHz": 0.144}, "H2": {"Vzz_1e21_V_per_m2": 2.84, "asymmetry": 0.03, "isotope": "2H", "quadrupole_coupling_size_MHz": 0.196, "highest_NQR_line_MHz": 0.149}, "H3": {"Vzz_1e21_V_per_m2": 2.61, "asymmetry": 0.08, "isotope": "2H", "quadrupole_coupling_size_MHz": 0.18, "highest_NQR_line_MHz": 0.139}, "H4": {"Vzz_1e21_V_per_m2": 2.76, "asymmetry": 0.03, "isotope": "2H", "quadrupole_coupling_size_MHz": 0.191, "highest_NQR_line_MHz": 0.145}, "H5": {"Vzz_1e21_V_per_m2": 2.78, "asymmetry": 0.03, "isotope": "2H", "quadrupole_coupling_size_MHz": 0.192, "highest_NQR_line_MHz": 0.145}, "H6": {"Vzz_1e21_V_per_m2": 2.89, "asymmetry": 0.05, "isotope": "2H", "quadrupole_coupling_size_MHz": 0.2, "highest_NQR_line_MHz": 0.152}, "H7": {"Vzz_1e21_V_per_m2": 2.44, "asymmetry": 0.0, "isotope": "2H", "quadrupole_coupling_size_MHz": 0.168, "highest_NQR_line_MHz": 0.126}, "O1": {"Vzz_1e21_V_per_m2": 14.6, "asymmetry": 0.02, "isotope": "17O", "quadrupole_coupling_size_MHz": 9.03, "highest_NQR_line_MHz": 2.71}, "O2": {"Vzz_1e21_V_per_m2": -18.2, "asymmetry": 0.29, "isotope": "17O", "quadrupole_coupling_size_MHz": 11.3, "highest_NQR_line_MHz": 3.33}, "O3": {"Vzz_1e21_V_per_m2": -16.4, "asymmetry": 0.03, "isotope": "17O", "quadrupole_coupling_size_MHz": 10.1, "highest_NQR_line_MHz": 3.04}, "Cl": {"Vzz_1e21_V_per_m2": 34.8, "asymmetry": 0.12, "Vzz_axis": "towards a neighbouring C", "isotope": "35Cl", "quadrupole_coupling_size_MHz": 68.8, "highest_NQR_line_MHz": 34.5}}}, "ground_state": {"method": "r²SCAN+rVV10", "program": "dft", "energy_above_hull_meV_per_atom": 288, "magnetic_order": "none"}, "notes_on_the_results": {"notes": ["By Löwdin's projections, Cl's p orbital along the axis of Vzz holds 1.28 electrons, and the two across it 1.93 each on average. These counts move charge from anions to cations, so they compare only between sites with like neighbours, and to about 0.03 electron. In our tests such counts followed large changes of a gradient, but not always those of about 10%.", "Where the asymmetry is near 1, Vzz's sign and axis say little."]}, "run_times": {"this_property": ["r²SCAN+rVV10 single point with electric field gradients (44 atoms, 96 k-points): 22 s on 16 vCPUs (Intel Xeon).", "r²SCAN+rVV10 single point (44 atoms, 96 k-points): 29 s on 16 vCPUs (Intel Xeon).", "Together these used 14 vCPU-minutes."]}}